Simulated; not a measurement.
{"step": "Ir(EtCp)(chd)* → Ir(cyclo[C(CHCH3)CHCHCHCH])(chd)* + H*", "covered_by": "(EtCp)*, 2 in the cell, or 1.2 a nm²", "abbreviations": {"EtCp": "ethylcyclopentadienyl, C7H9", "chd": "1,3-cyclohexadiene, C6H8"}, "face": "Ir(111)", "about": "Part of a network of reactions for the thermal atomic layer deposition of Ir on itself. The slab was cut from the crystal at rev-vdW-DF2's lattice (a = 3.859 Å), and is 11.1 Å thick, with its lowest 67% of atoms held. In rev-vdW-DF2's tests of this slab with Cl, CO and an adatom, a finer k-mesh than the energies' moved an energy of adsorption by up to 0.02 eV (1.0%), a wider cell (where the site was the same) by 0.05 eV (2.3%), and more held layers by 0.06 eV (2.9%), where the percentages are of those energies' mean size.", "method": "Plane-wave PAW DFT in our DFT code. rev-vdW-DF2 made the structures and vibrations, from starts that learned potentials proposed, and r²SCAN+rVV10, optB88-vdW and RPBE are single points on those structures. optB88-vdW is close kin to rev-vdW-DF2, so their agreement shows little. RPBE has no dispersion, so it binds large fragments too weakly, to the slab and to each other. A star marks what is adsorbed. Energies are electronic, with no zero-point energy unless they say so. PET-MAD ran with D3 dispersion. The slab is Ir150, with its lowest 100 atoms held, in a cell of 1.61 nm² by 32.5 Å, with a dipole correction. Its k-mesh is 2×2 shifted for structures and 3×3 shifted for energies, which are extrapolated from a Gaussian smearing of 0.2 eV. Each energy had a search for lower electronic states. rev-vdW-DF2's also tested for a magnet, and the other methods have spin only where it found one. In a bond or a structure the slab's atoms are marked (s) and the layer's (l), and z is from the slab's highest atom under the layer alone. Atoms count as bonded within 1.22 times the sum of their covalent radii plus 0.1 Å, and hollows of different stacking aren't told apart. Wavenumbers are with the slab held still, so by the reduced mass the stretch of a bond to one of its atoms is too low, by up to about half where that atom is much the lighter. The layer is held still too, so the stretch of a heavy atom's bond to one of its light atoms can be several times too low. The layer's copies are spectators, and whatever the equation names is added to them. Every structure has that same count, which stay whole on the slab but are arranged anew, and its energy is taken against the layer alone, as its own search arranged it, which needn't be the lowest way. What is added can squeeze the spectators into the rest of a small cell, which can cost more than on a wide face at this coverage. Only a metal atom that is added, bare or in a complex, may bond to spectators, and not if one of its ligands is their like. Any other bond to one counts as another species, and so as another step. Whether such a layer would form, or last at a process's temperature, isn't tested here. Each reactant and product is at its lowest found, in a cell of its own with the whole layer. But Ir(EtCp)(chd)* was sought by landing the free molecule, so a lower form may lie behind a barrier. A path may pass through such a form, and the values still count from the given one.", "the_layer_alone_in_rev-vdW-DF2": {"copies_by_their_bonds": {"C to 1 Ir (×5)": 2}}, "search": "The learned potential PET-MAD began 18 scans and 40 guesses with the bonds half made, tried tops in 112 further arrangements of the spectators, and refined the lowest. DFT tried 3 of its lowest paths, and a lower one may exist. Moves between sites, of the spectators too, are taken to be faster than the step.", "known_errors": ["Against 15 barriers of small molecules on Ru, Rh, Ir and NiAl, derived from measurements (three are those of functionals that match molecular beams, one of them RPBE), the mean absolute error was 0.41 eV (46% of the mean size) in rev-vdW-DF2, 0.50 (55%) in r²SCAN+rVV10, 0.35 (39%) in optB88-vdW and 0.16 (18%) in RPBE. On average rev-vdW-DF2 put the 7 from the gas 0.56 eV (77%) too low, the 5 splittings on the surface 0.29 eV (31%) too low and the 3 recombinations 0.28 eV (22%) too high. In rev-vdW-DF2, 29 differences between them of over 0.2 eV (0.87 on average) were 58% off, and 86% had the right sign. So rev-vdW-DF2 missed our pass mark (0.2 eV and 25%, with differences under 50% off and 85% right in sign). RPBE met it. Trends between faces are barely tested. No measured case had a halogen, a precursor or a large ligand, or was on Mo or a silicide.", "In all 26 whole reactions that were checked against tabulated enthalpies (of metal halides, carbonyls and RuO₄), all four methods put the way from the gaseous precursor to the film too far uphill, by a mean 1.6 to 1.9 eV a molecule (47% to 57% of the mean size). Their spread doesn't show this error, and how it's shared among the steps is unknown.", "That check is of clean faces. Among spectators only two values were checked, water's binding among O on Ru and CO's barrier to burning among O on Rh (with 0.44 of a layer, against the measured 0.5), and the mean absolute error was 0.18 eV (20% of the mean size) in rev-vdW-DF2, 0.33 (37%) in r²SCAN+rVV10, 0.18 (21%) in optB88-vdW and 0.27 (30%) in RPBE. These are too few for a pass.", "A lower arrangement may exist. A fragment that is no step's reactant has seldom had such a start.", "Of 161 random states and tops on covered faces, a search twice as long from another seed found one lower by over 0.1 eV for 29 (18%), by 1.12 eV at most, and only a higher one for 25. It found one for 1 of the 2 that had none.", "In 14 random cases with no spin in the narrower cells, VASP's r²SCAN+rVV10 gave the saddles' heights over their two ends within 0.008 eV of this program's on average (1.0% of their mean size), and 0.04 eV at worst."], "outcome": "The top is a saddle that was converged on DFT's forces, with a negative curvature along its mode. DFT relaxations from its two sides gave the structures before and after it. Those could stop at 0.05 eV/Å, so either may be a shelf and no true minimum.", "top_above_the_reactants_eV": {"covered": {"rev-vdW-DF2": 0.74, "r²SCAN+rVV10": 0.74, "optB88-vdW": 0.83, "RPBE": 0.83, "range": "0.09 eV, 11% of their mean size (0.09 eV without RPBE)"}, "clean": {"rev-vdW-DF2": 0.61, "r²SCAN+rVV10": 0.62, "optB88-vdW": 0.73, "RPBE": 0.77}}, "top_above_the_free_molecule_eV": {"covered": {"rev-vdW-DF2": -0.26, "r²SCAN+rVV10": -0.59, "optB88-vdW": -0.37, "RPBE": 1.86, "range": "2.45 eV, 318% of their mean size (0.33 eV without RPBE)", "signs": "differ, but only by RPBE's"}, "clean": {"rev-vdW-DF2": -0.68, "r²SCAN+rVV10": -1.09, "optB88-vdW": -0.66, "RPBE": 1.32}}, "rise_of_the_top_from_the_clean_face_eV": {"rev-vdW-DF2": 0.42, "r²SCAN+rVV10": 0.49, "optB88-vdW": 0.3, "RPBE": 0.54, "range": "0.24 eV, 55% of their mean size (0.19 eV without RPBE)", "signs": "agree"}, "rates": {"about": "By transition-state theory, at kT/h over the highest in free energy of the top and the two sides, with no tunnelling, diffusion or count of equivalent paths. Where two fragments meet, a constant is per site, and is to be multiplied by both coverages. The adsorbate's atoms vibrate harmonically on a rigid slab, with imaginary modes and those under 50 cm⁻¹ raised to that, which understates the entropy of what is loosely bound. They leave out the layer's own vibrations and the entropy of its arrangements. The products apart have no energy here, so no rise to them is counted.", "°C": [200, 300, 400], "forward": {"rev-vdW-DF2_zero_point_change_to_the_top_eV": -0.08, "rev-vdW-DF2_prefactor_over_the_top_at_300_°C_per_s": "7.3e+12", "log10_rate_constant_per_s": {"rev-vdW-DF2": [5.8, 7.1, 8.0], "r²SCAN+rVV10": [5.8, 7.1, 8.0], "optB88-vdW": [4.8, 6.3, 7.3], "RPBE": [4.8, 6.3, 7.3], "range": [1.0, 0.8, 0.7], "range_without_RPBE": [1.0, 0.8, 0.7]}}, "from_the_gas": {"about": "Of an ideal gas that is trapped at every collision, and then either leaves or takes this step, on 15 sites a nm². It assumes a free way to where the path begins, which may be a ready hole in the layer, so the real chance may be orders of magnitude lower.", "collisions_per_site_and_s_at_10_Pa": [4200.0, 3800.0, 3500.0], "log10_chance_per_collision_if_the_way_in_is_free": {"rev-vdW-DF2": [-1.6, -2.1, -2.5], "r²SCAN+rVV10": [0.0, -0.1, -0.3], "optB88-vdW": [-0.6, -1.2, -1.7], "RPBE": [-24.1, -20.7, -18.3], "range": [24.1, 20.6, 18.0], "range_without_RPBE": [1.6, 2.0, 2.2]}}}, "in_rev-vdW-DF2": {"apart": {"Ir(EtCp)(chd)*": "C to 1 Ir; H to 1 Ir", "H*": "H to 3 Ir"}, "along_the_path": {"before": {"eV_against_the_top_on_the_structures_mesh": -0.73, "parting_C6–H8_Å": 1.12, "bonded": "no bond to the slab"}, "top": {"eV_against_the_top_on_the_structures_mesh": 0.0, "parting_C6–H8_Å": 1.47, "bonded": "C to 1 Ir; H to 1 Ir"}, "after": {"eV_against_the_top_on_the_structures_mesh": -0.7, "parting_C6–H8_Å": 2.44, "bonded": "C to 1 Ir (×2); H to 2 Ir"}}, "at_the_top": {"bonds_to_the_slab_Å": {"C6–Ir(s)": [2.43], "H8–Ir(s)": [1.66]}, "own_bonds_Å": {"C2–C6": 1.52, "Ir1–C9": 2.24, "C6–C9": 1.48, "Ir1–C10": 2.33, "C9–C10": 1.45, "Ir1–C12": 2.27, "C10–C12": 1.44, "Ir1–C14": 2.19, "C12–C14": 1.43, "Ir1–C16": 2.23, "C9–C16": 1.45, "C14–C16": 1.45, "Ir1–C18": 2.13, "Ir1–C20": 2.13, "C18–C20": 1.44, "Ir1–C22": 2.14, "C20–C22": 1.45, "C22–C24": 1.52, "C24–C27": 1.54, "Ir1–C30": 2.15, "C18–C30": 1.44, "C27–C30": 1.52}, "bader_charge_e": 0.11, "bader_charges_e": {"Ir1": 0.49, "C2": 0.03, "C6": -0.05, "C9": -0.07, "C10": -0.12, "C12": -0.07, "C14": -0.1, "C16": -0.14, "C18": -0.11, "C20": -0.11, "C22": -0.07, "C24": 0.06, "C27": 0.06, "C30": -0.09}, "work_function_eV": {"the_layer_alone": 4.25, "with_it": 3.81}, "wavenumbers_cm-1": "838i 21 31 45 54 60 72 90 122 132 160 182 220 243 261 279 327 341 387 404 411 427 441 474 510 516 572 586 621 627 752 784 789 804 806 831 837 851 860 863 875 882 927 946 989 995 997 1005 1011 1027 1039 1046 1051 1092 1116 1121 1165 1178 1212 1223 1238 1273 1295 1309 1323 1345 1350 1361 1378 1395 1402 1406 1417 1429 1432 1448 1907 2898 2898 2907 2912 2946 2966 2971 2981 3021 3027 3076 3090 3126 3133 3147 3172", "to_the_nearest_spectators_Å": ["H17–H(l) 2.12", "H7–H(l) 2.54"], "structure_Å": "Ir1 0.00 0.00 4.53; C2 1.23 -3.16 2.88; H3 2.15 -2.74 2.44; H4 1.27 -3.06 3.97; H5 1.23 -4.23 2.62; C6 0.00 -2.47 2.34; H7 -0.91 -2.88 2.82; H8 -0.51 -3.31 1.26; C9 -0.04 -1.00 2.52; C10 -1.23 -0.17 2.55; H11 -2.25 -0.55 2.56; C12 -0.83 1.19 2.77; H13 -1.50 2.04 2.85; C14 0.60 1.23 2.82; H15 1.21 2.12 2.90; C16 1.10 -0.11 2.59; H17 2.14 -0.41 2.59; C18 -0.91 -0.56 6.37; H19 -1.98 -0.75 6.44; C20 -0.37 0.77 6.48; H21 -1.00 1.64 6.64; C22 1.05 0.82 6.19; H23 1.47 1.83 6.05; C24 2.01 -0.18 6.81; H25 2.97 -0.13 6.27; H26 2.22 0.10 7.86; C27 1.41 -1.60 6.72; H28 2.09 -2.27 6.17; H29 1.29 -2.04 7.73; C30 0.07 -1.56 6.01; H31 -0.34 -2.54 5.73; Ir(s) 0.01 -2.49 -0.09; H(l) 4.19 0.04 2.22; H(l) -3.29 -3.62 2.34"}}, "notes": ["In RPBE the reactant lies above the free molecule at this structure, so barriers and rates from that state mean little there."], "doubts": ["The barrier to getting through the layer from the gas has no estimate here, and may be what limits this step."], "run_times": ["a search for a fragment's layers with the learned potential PET-MAD (262 atoms): 4,219 s on 16 vCPUs (AMD EPYC).", "anneals by molecular dynamics, and relaxations with a learned potential, and not DFT (182 atoms): 118 s on one shared H100.", "relaxations with a learned potential, and not DFT (182 atoms): 2 s on one shared H100.", "rev-vdW-DF2 relaxation of a slab in our DFT code, 4 runs (182 atoms): 279 to 618 s each on 16 vCPUs (AMD EPYC).", "a run of our DFT code that needed more memory (182 atoms): 380 s on 16 vCPUs (AMD EPYC).", "rev-vdW-DF2 single point on a slab in our DFT code, with a search for lower electronic states, 2 runs (182 to 213 atoms): 706 to 886 s each on 32 vCPUs (AMD EPYC).", "a search for a fragment's poses with the learned potential PET-MAD (181 atoms): 1,815 s on 16 vCPUs (AMD EPYC).", "a search for a step's saddles with the learned potential PET-MAD, 2 runs (181 to 213 atoms): 2,364 to 2,888 s each on 16 vCPUs (AMD EPYC).", "a search for a fragment's poses among spectators with the learned potential PET-MAD (213 atoms): 850 s on 16 vCPUs (Intel Xeon).", "rev-vdW-DF2 search for a saddle and its ends in our DFT code, with the learned potential PET-MAD choosing the steps (213 atoms): 4,221 s on 16 vCPUs (AMD EPYC).", "r²SCAN+rVV10 single point on a slab in our DFT code, with a search for lower electronic states (182 atoms): 705 s on 16 vCPUs (AMD EPYC).", "optB88-vdW single point on a slab in our DFT code, with a search for lower electronic states (182 atoms): 253 s on 16 vCPUs (AMD EPYC).", "RPBE single point on a slab in our DFT code, with a search for lower electronic states (182 atoms): 208 s on 16 vCPUs (AMD EPYC).", "rev-vdW-DF2 single point on a slab in our DFT code, with a search for lower electronic states (182 atoms): 187 s on 16 vCPUs (Intel Xeon).", "r²SCAN+rVV10 single point on a slab in our DFT code, with a search for lower electronic states (213 atoms): 529 s on 32 vCPUs (AMD EPYC).", "optB88-vdW single point on a slab in our DFT code, with a search for lower electronic states (213 atoms): 741 s on 32 vCPUs (Intel Xeon).", "RPBE single point on a slab in our DFT code, with a search for lower electronic states (213 atoms): 152 s on 32 vCPUs (AMD EPYC).", "rev-vdW-DF2 force constants of an adsorbate by finite differences in our DFT code, 6 runs (213 atoms): 2,229 to 6,297 s each on 16 vCPUs (AMD EPYC, Intel Xeon)."]}